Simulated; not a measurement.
{"formula": "Ni12P5", "space_group": "I4/m", "property": "surface energy and work function", "of": {"face": "(1 1 0)", "termination": "Ni, with P at 0.21 Å beneath it as cut"}, "method": {"name": "r²SCAN on a slab", "program": "dft", "known_error": "In our r²SCAN tests, work functions were 0.2 eV too low on average and up to 0.7 (37 faces of 16 crystals), and five elements' mean surface energies within 21% of measurement; compounds' are untested."}, "notes": ["The slab has no spin, so any moment that Ni would take up at the face is left out.", "The surface stress is rough: in our test on one face of a metal, it went from 0.8 to 1.9 N/m with the mesh and the thickness.", "The cut breaks 26.4 Ni–Ni (2.53 to 2.56 Å) and 26.4 Ni–P (2.21 to 2.44 Å) bonds per nm², for the two new faces together.", "The slab is bare and stoichiometric. A learned potential (PET-OMat) chose its cut and starting positions, from which r²SCAN relaxed it, with its middle held. A reconstruction may have been missed, and no other thickness was tried."], "values": {"surface_energy_J_per_m2": 1.6, "work_function_eV": 4.75, "tensile_surface_stress_averaged_over_directions_N_per_m": 3.4, "outer_atoms_move_out_from_slab_middle_A": {"Ni": -0.16}}, "structure": {"cell": {"a": 8.54, "c": 5.023}, "sites": [["Ni", "8h", 0.0607, 0.3651, 0], ["Ni", "16i", 0.117, 0.8188, 0.2484], ["P", "2a", 0, 0, 0], ["P", "8h", 0.1949, 0.5866, 0]], "relaxed_in": "r²SCAN", "starting_structure": "a measured one from the Crystallography Open Database", "slab": {"atoms": 34, "thickness_A": 12.1, "surface_cell": {"a": 5.02, "b": 6.54, "gamma": 67.4}}}, "ground_state": {"method": "r²SCAN", "program": "dft", "energy_above_hull_meV_per_atom": 0, "magnetic_order": "none"}, "run_times": {"this_property": ["The learned potential PET-OMat, first guess at the structure, which DFT may not use (17 atoms): 9 s on 4 vCPUs (AMD EPYC).", "The learned potential PET-OMat, screening and relaxations of candidate slabs, 3 runs (at most 112 atoms): from 3.8 min (1 face) to 11 min (13 faces) on 16 vCPUs (AMD EPYC), summing to 20 min.", "r²SCAN relaxation in a fixed cell, 4 runs (cell with vacuum): from 37 s (34 atoms, 64 k-points, 4 steps) to 4.6 min (102 atoms, 20 k-points, 7 steps) on 16 vCPUs (AMD EPYC), summing to 9.2 min.", "r²SCAN single point, 8 runs: from 21 s (17 atoms, 11×11×11 k-mesh) to 3.4 min (102 atoms, 42 k-points, cell with vacuum) on 16 vCPUs (AMD EPYC), summing to 14 min.", "Together these used 11 vCPU-hours.", "These runs were for 4 cuts of its faces together."]}}